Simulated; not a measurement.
{"formula": "C", "space_group": "R-3m", "property": "orbital make-up of the electronic states", "method": {"name": "r²SCAN+rVV10, with Löwdin's projections of the states", "program": "our DFT code", "known_error": "In our tests on 61 crystals, our DFT code and VASP agreed within 0.05 eV on a centre and 1 point on a share nine times in ten, but another choice of orbitals often changes a share by 10 to 60% of itself, and typically moves a centre by 0.1 eV, or by 0.3 for an early metal's d and 0.7 for a metal's p."}, "notes": ["Our DFT code projects the states on free atoms' orbitals, made orthogonal by Löwdin's method, and our own script averages over energy, so counts and shares are approximate.", "A shell's centre is the mean energy of the middle 80% of its filled states, over all its element's atoms, and its marks are the means around their 10% and 90% points. Its count includes its share of the bonds, so a formally empty shell has one too.", "Energies are from the Fermi level, and states are counted down to −17 eV. A shell may have gaps between its marks, so its centre is a mean and needn't be a level. Weight in a distant band can pull a mark far out, and the centre too.", "Densities of states are of both spins, and are converged to about 5%, except beside narrow peaks and in dips. Those at the Fermi level are averaged over about 0.1 eV, so beside a steep edge they take in its tail.", "The rest of the states lies in shells that aren't named, such as most elements' outer s, or in no orbital, as between the atoms."], "caution": "The crystal's structure or ground state is in some doubt; see the notes after the results.", "values": {"filled_shells": {"C 2p": {"electrons_per_atom": 2.9, "centre_eV": -7.13, "lower_mark_eV": -13.3, "upper_mark_eV": -2.9}}, "states_at_the_fermi_level_per_eV_per_atom": 0.011, "mean_states_per_eV_per_atom_in_ranges_from_the_fermi_level": {"−1.5 to 0 eV": 0.041, "−0.3 to 0 eV": 0.012, "0 to 0.3 eV": 0.011, "0 to 1.5 eV": 0.061}, "shares_at_the_fermi_level_percent": {"C 2p": 99, "the rest": 1}, "states_at_the_fermi_level_per_eV_per_atom_of_its_element": {"C 2p": 0.011}}, "structure": {"cell": {"a": 2.455, "c": 20.623}, "sites": [["C", "6c", 0, 0, 0.0811], ["C", "6c", 0, 0, 0.2523]], "relaxed_in": "r²SCAN+rVV10", "starting_structure": "a calculated one from the Materials Project"}, "ground_state": {"method": "r²SCAN+rVV10", "program": "our DFT code", "energy_above_hull_meV_per_atom": 6, "magnetic_order": "none"}, "notes_on_the_results": {"notes": ["Within 1.5 eV of the Fermi level the density of states, per eV and atom and averaged over about 0.1 eV, is highest (0.17) at +1.45 eV. Within 1.5 eV of the Fermi level it is lowest (0.009) at +0.05 eV.", "The remaining notes are on the crystal's structure and ground state.", "The crystal's relaxation moved far from the starting structure.", "Another structure of this formula, a measured one (COD 1200018) in space group R-3m too but with its atoms arranged differently, lies 6 meV per atom below the crystal.", "The ground state's bands, in r²SCAN+rVV10, touch or overlap only slightly, and that functional can close a real gap."]}, "run_times": {"this_property": ["Our DFT code, r²SCAN+rVV10 single point with density of states (4 atoms, 14×14×14 k-mesh, 31×31×31 k-mesh for the density of states): 7 s on 16 vCPUs (Intel Xeon)."]}}